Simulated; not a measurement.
{"formula": "La2MnPt3Ge4", "space_group": "P-4m2", "property": "altermagnetism and spin splitting", "method": {"name": "r²SCAN", "program": "dft", "known_error": "Its classing of a given order agreed with a second analysis for all 137 antiferromagnets in our tests, so it is as sure as the calculated order and structure."}, "notes": ["The values leave out spin–orbit coupling.", "The remaining notes are on the crystal's structure and ground state.", "A non-collinear magnetic order, of which none was calculated, may be lower.", "r²SCAN can give a metal moments that are too large, or that the real one lacks, and can choose the wrong order."], "values": {"is_altermagnet": false, "largest_spin_moment_within_a_sphere_μB": 3.88}, "structure": {"cell": {"a": 4.342, "c": 10.373}, "sites": [["La", "2g", 0, 0.5, 0.2552], ["Mn", "1a", 0, 0, 0], ["Pt", "1b", 0.5, 0.5, 0], ["Pt", "2g", 0, 0.5, 0.6213], ["Ge", "1c", 0.5, 0.5, 0.5], ["Ge", "1d", 0, 0, 0.5], ["Ge", "2g", 0, 0.5, 0.8646]], "relaxed_in": "r²SCAN", "starting_structure": "a calculated one from the Alexandria database"}, "ground_state": {"method": "r²SCAN", "program": "dft", "energy_above_hull_meV_per_atom": 0, "magnetic_order": "antiferromagnetic"}, "notes_on_the_results": {"notes": ["In the calculated order, spins are parallel out to 9.71 Å, and opposed in all of the Mn–Mn pairs at 10.37 Å and in all at 11.25 Å. The real crystal's pattern can be another.", "It isn't an altermagnet, since a translation takes one spin's atoms to the other's, which makes the two spins' bands the same at every k-point. None of the orders that were searched is one."]}}